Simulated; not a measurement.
{"formula": "Pd8Zn2S", "space_group": "Immm", "property": "electric field gradients and quadrupole couplings", "method": {"name": "r²SCAN", "program": "dft", "known_error": "In our tests on 74 crystals, 83 quadrupole couplings of various elements lay typically 10% from the measured ones, and within 25% four times in five, though small ones can be far off."}, "notes": ["The gradients are for atoms at rest. Vzz is the tensor's principal value of largest size. A coupling is the size of eQVzz/h, for the isotope's tabulated quadrupole moment Q (Stone, IAEA, INDC(NDS)-0833, 2021). A site's number counts its element's sites in the structure's order."], "caution": "Some of these results are doubtful; see the notes after them.", "structure": {"cell": {"a": 4.436, "b": 5.583, "c": 13.188}, "sites": [["Pd", "4g", 0, 0.2561, 0], ["Pd", "4i", 0, 0, 0.1877], ["Pd", "8l", 0, 0.2422, 0.3637], ["Zn", "4j", 0.5, 0, 0.315], ["S", "2b", 0, 0.5, 0.5]], "relaxed_in": "r²SCAN", "starting_structure": "a calculated one from the Alexandria database"}, "values": {"sites": {"Pd1": {"Vzz_1e21_V_per_m2": null}, "Pd2": {"Vzz_1e21_V_per_m2": null}, "Pd3": {"Vzz_1e21_V_per_m2": null}, "Zn": {"Vzz_1e21_V_per_m2": -0.82, "asymmetry": 0.27, "Vzz_axis": "along a", "isotope": "67Zn", "quadrupole_coupling_size_MHz": 2.41, "highest_NQR_line_MHz": 0.714}, "S": {"Vzz_1e21_V_per_m2": -1.98, "asymmetry": 0.4, "isotope": "33S", "quadrupole_coupling_size_MHz": 3.33, "highest_NQR_line_MHz": 1.71}}}, "ground_state": {"method": "r²SCAN", "program": "dft", "energy_above_hull_meV_per_atom": 51, "magnetic_order": "none"}, "notes_on_the_results": {"notes": ["In 10²¹ V/m², Vzz comes out as +1.94 (asymmetry 0.49) at Pd1, +3.2 (asymmetry 0.44) at Pd2 and +3.19 (asymmetry 0.00) at Pd3. That isn't given as a value, since it's what is left of large parts that cancel, on which our codes have disagreed.", "At S, a coarser mesh of k-points may change the gradient by up to a quarter, or by 0.04 × 10²¹ V/m² where it is small."]}, "run_times": {"this_property": ["r²SCAN single point with electric field gradients (11 atoms, 1,125 k-points): 10 s on 16 vCPUs (AMD EPYC).", "r²SCAN single point with electric field gradients (11 atoms, 540 k-points): 29 s on 4 vCPUs (AMD EPYC).", "Together these used 4.6 vCPU-minutes."]}}